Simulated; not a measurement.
{"formula": "C15H19NO4S", "space_group": "P2_1", "property": "Bader charges", "method": {"name": "r²SCAN+rVV10, with Bader's analysis of the density", "program": "our DFT code", "known_error": "In our tests on over 100 crystals, our DFT code's and VASP's mean charges of an element differed by 0.01 e in the median, and by about 0.3 e at most, in perchlorates, where our DFT code's match a calculation with all the electrons."}, "notes": ["Sites are numbered by element in the order of the structure's list, and are given only where an element's atoms differ by 0.05 e or more.", "A Bader charge is not an oxidation state: in a salt it's usually smaller, and in an alloy it also counts how the atoms share the space.", "Our own script averages the atoms' charges, and gives any maximum of the density on a bond between two like atoms of a non-metal or metalloid to those atoms.", "The remaining notes are on the crystal's structure and ground state.", "In a crystal of molecules, the gap in r²SCAN+rVV10 was typically 35 to 45% narrower than by G₀W₀ in our tests."], "values": {"mean_charges_e": {"C": 0.3, "H": 0.08, "O": -1.23, "N": -1.23, "S": 0.01}, "charges_of_unlike_sites_e": {"C1": -0.02, "C2": -0.04, "C3": -0.05, "C4": 0.28, "C5": -0.04, "C6": -0.04, "C7": -0.05, "C8": -0.1, "C9": 0.38, "C10": 1.7, "C11": 2.17, "C12": -0.03, "C13": -0.03, "C14": -0.02, "C15": 0.44, "H1": 0.08, "H2": 0.06, "H3": 0.07, "H4": 0.08, "H5": 0.09, "H6": 0.05, "H7": 0.06, "H8": 0.06, "H9": 0.66, "H10": 0.03, "H11": 0.05, "H12": 0.11, "H13": 0.03, "H14": 0.01, "H15": 0.03, "H16": 0.03, "H17": 0.02, "H18": 0.02, "H19": 0.03, "O1": -1.23, "O2": -1.27, "O3": -1.25, "O4": -1.15}, "mean_basin_volumes_Å3": {"C": 8.8, "H": 6.4, "O": 16.0, "N": 10.1, "S": 26.2}}, "structure": {"cell": {"a": 10.097, "b": 6.126, "c": 11.821, "beta": 101.23}, "sites": [["C", "2a", 0.0065, 0.017, 0.2281], ["C", "2a", 0.018, 0.3498, 0.8533], ["C", "2a", 0.0593, 0.7168, 0.7946], ["C", "2a", 0.1001, 0.9829, 0.342], ["C", "2a", 0.1066, 0.3832, 0.9575], ["C", "2a", 0.1483, 0.7498, 0.8989], ["C", "2a", 0.1719, 0.5834, 0.9803], ["C", "2a", 0.1933, 0.7395, 0.5142], ["C", "2a", 0.2865, 0.7301, 0.4267], ["C", "2a", 0.2937, 0.5, 0.3785], ["C", "2a", 0.3082, 0.9573, 0.2618], ["C", "2a", 0.3503, 0.2754, 0.7286], ["C", "2a", 0.4379, 0.6581, 0.7618], ["C", "2a", 0.4928, 0.8663, 0.0867], ["C", "2a", 0.4679, 0.4173, 0.7858], ["H", "2a", 0.034, 0.6952, 0.1648], ["H", "2a", 0.0389, 0.8478, 0.7316], ["H", "2a", 0.114, 0.1369, 0.39], ["H", "2a", 0.124, 0.254, 0.0213], ["H", "2a", 0.1944, 0.5887, 0.563], ["H", "2a", 0.1973, 0.907, 0.917], ["H", "2a", 0.2206, 0.8762, 0.5735], ["H", "2a", 0.239, 0.6103, 0.0626], ["H", "2a", 0.2417, 0.3256, 0.2422], ["H", "2a", 0.2609, 0.316, 0.7635], ["H", "2a", 0.3295, 0.3004, 0.6354], ["H", "2a", 0.3896, 0.7735, 0.4682], ["H", "2a", 0.3378, 0.6938, 0.7788], ["H", "2a", 0.3742, 0.1032, 0.7459], ["H", "2a", 0.408, 0.9664, 0.045], ["H", "2a", 0.4391, 0.6952, 0.6716], ["H", "2a", 0.4206, 0.3979, 0.9538], ["H", "2a", 0.4663, 0.6943, 0.0743], ["H", "2a", 0.4887, 0.2626, 0.184], ["O", "2a", 0.2285, 0.478, 0.2711], ["O", "2a", 0.2736, 0.104, 0.1904], ["O", "2a", 0.3541, 0.3545, 0.437], ["O", "2a", 0.4223, 0.8443, 0.2725], ["N", "2a", 0.2334, 0.8896, 0.338], ["S", "2a", 0.0271, 0.7828, 0.4276]], "relaxed_in": "r²SCAN+rVV10", "starting_structure": "a measured one from the Crystallography Open Database"}, "ground_state": {"method": "r²SCAN+rVV10", "program": "our DFT code", "energy_above_hull_meV_per_atom": 153, "magnetic_order": "none"}, "notes_on_the_results": {"notes": ["The remaining notes are on the crystal's structure and ground state.", "Its volume ends 9% smaller than in the measured structure from which it began. The calculation leaves out thermal and zero-point expansion."]}, "run_times": {"this_property": ["Our DFT code, r²SCAN+rVV10 single point with Bader charges (80 atoms, 60 k-points): 1.8 min on 16 vCPUs (Intel Xeon)."]}}